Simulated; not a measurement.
{"formula": "ScAgZnGa", "space_group": "F-43m", "property": "orbital make-up of the electronic states", "method": {"name": "r²SCAN, with Löwdin's projections of the states", "program": "our DFT code", "known_error": "In our tests on 61 crystals, our DFT code and VASP agreed within 0.05 eV on a centre and 1 point on a share nine times in ten, but another choice of orbitals often changes a share by 10 to 60% of itself, and typically moves a centre by 0.1 eV, or by 0.3 for an early metal's d and 0.7 for a metal's p."}, "notes": ["Our DFT code projects the states on free atoms' orbitals, made orthogonal by Löwdin's method, and our own script averages over energy, so counts and shares are approximate.", "A shell's centre is the mean energy of the middle 80% of its filled states, over all its element's atoms, and its marks are the means around their 10% and 90% points. Its count includes its share of the bonds, so a formally empty shell has one too.", "In our tests against measurement (in arXiv:1505.05245 and arXiv:2007.11150), r²SCAN put the d states of Zn and Cd 1.6 to 3.2 eV too high.", "Energies are from the Fermi level, and states are counted down to −12 eV, or −17 for Sc 3d, Zn 3d, Ga 4s and Ga 4p. A shell may have gaps between its marks, so its centre is a mean and needn't be a level. Weight in a distant band can pull a mark far out, and the centre too.", "Densities of states are of both spins, and are converged to about 5%, except beside narrow peaks and in dips. Those at the Fermi level are averaged over about 0.1 eV, so beside a steep edge they take in its tail.", "The rest of the states lies in shells that aren't named, such as most elements' outer s, or in no orbital, as between the atoms. Most metals' empty p shells aren't projected on, so their neighbours' counts and shares take in part of that weight.", "The d shell of Sc is wide enough to take in part of the neighbours' states, so its weight in the filled states and at the Fermi level can be too high."], "structure": {"cell": {"a": 6.463}, "sites": [["Sc", "4a", 0, 0, 0], ["Ag", "4b", 0.5, 0.5, 0.5], ["Zn", "4c", 0.25, 0.25, 0.25], ["Ga", "4d", 0.75, 0.75, 0.75]], "relaxed_in": "r²SCAN", "starting_structure": "a calculated one from the Alexandria database"}, "values": {"filled_shells": {"Sc 3d": {"electrons_per_atom": 2.2, "centre_eV": -2.21, "lower_mark_eV": -6.4, "upper_mark_eV": -0.4}, "Ag 4d": {"electrons_per_atom": 9.8, "centre_eV": -5.52, "lower_mark_eV": -6.5, "upper_mark_eV": -4.3}, "Zn 3d": {"electrons_per_atom": 10.0, "centre_eV": -7.9, "lower_mark_eV": -8.1, "upper_mark_eV": -7.5}, "Ga 4s": {"electrons_per_atom": 1.4, "centre_eV": -6.95, "lower_mark_eV": -8.9, "upper_mark_eV": -2.8}, "Ga 4p": {"electrons_per_atom": 2.9, "centre_eV": -3.14, "lower_mark_eV": -6.6, "upper_mark_eV": -0.9}}, "states_at_the_fermi_level_per_eV_per_atom": 0.37, "mean_states_per_eV_per_atom_in_ranges_from_the_fermi_level": {"−1.5 to 0 eV": 0.35, "−0.3 to 0 eV": 0.29, "0 to 0.3 eV": 0.48, "0 to 1.5 eV": 0.63}, "shares_at_the_fermi_level_percent": {"Sc 3d": 51, "Ga 4p": 20, "Ag 4d": 5, "Ga 4s": 1, "Zn 3d": 1, "the rest": 22}, "states_at_the_fermi_level_per_eV_per_atom_of_its_element": {"Sc 3d": 0.75, "Ag 4d": 0.08, "Zn 3d": 0.009, "Ga 4s": 0.018, "Ga 4p": 0.3}}, "ground_state": {"method": "r²SCAN", "program": "our DFT code", "energy_above_hull_meV_per_atom": 149, "magnetic_order": "none"}, "notes_on_the_results": {"notes": ["Within 1.5 eV of the Fermi level the density of states, per eV and atom and averaged over about 0.1 eV, is highest (1.51) at +1.40 eV. Within 1.5 eV of the Fermi level it is lowest (0.25) at +0.45 eV."]}, "run_times": {"this_property": ["Our DFT code, r²SCAN single point with density of states (4 atoms, 10×10×10 k-mesh, 18×18×18 k-mesh for the density of states): 18 s on 4 vCPUs (AMD EPYC)."]}}